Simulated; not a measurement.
{"formula": "SrAu2GeSe2S2", "space_group": "C2", "property": "band gap", "method": {"name": "HSE06, without phonons or spin–orbit coupling, but for the values that name the coupling", "program": "dft", "known_error": "In our tests on 150 semiconductors to which it gave 1 to 4 eV, HSE06 missed the measured gap by 0.3 eV on average, and was up to about 1 eV too narrow in ionic ones."}, "notes": ["The change that spin–orbit coupling makes to the gap is from HSE06 made self-consistent with it.", "In our tests on 16 gaps under 4 eV, HSE06 with the coupling was 0.2 eV narrower than measured on average, and it can be 1 eV narrower in an ionic crystal.", "Coordinates of k are in the reciprocal axes of the conventional cell."], "structure": {"cell": {"a": 10.358, "b": 7.616, "c": 6.485, "beta": 128.1}, "sites": [["Sr", "2a", 0, 0, 0], ["Au", "2b", 0, 0.3077, 0.5], ["Au", "2b", 0, 0.694, 0.5], ["Ge", "2a", 0, 0.5133, 0], ["Se", "4c", 0.1757, 0.3285, 0.9761], ["S", "4c", 0.1581, 0.6838, 0.3571]], "relaxed_in": "r²SCAN+rVV10", "starting_structure": "a calculated one from the Open Quantum Materials Database"}, "values": {"band_gap_eV": 1.45, "gap_type": "indirect", "valence_top_at": "zone-boundary point k = (1, 0, 0)", "conduction_bottom_at": "Γ", "least_direct_gap_eV": 1.59, "least_direct_gap_at": "zone-boundary point k = (1, 0, 0)", "band_gap_with_spin_orbit_eV": 1.39, "least_direct_gap_with_spin_orbit_eV": 1.54}, "ground_state": {"method": "r²SCAN+rVV10", "program": "dft", "energy_above_hull_meV_per_atom": 55, "band_gap_eV": 0.98, "band_gap_with_spin_orbit_eV": 0.93, "magnetic_order": "none"}, "run_times": {"this_property": ["HSE06 single point with band energies, 2 runs (8 atoms): 11 s (3×3×3 k-mesh, bands at 1 k-point) and 33 s (100 k-points, bands at 2 k-points) on 16 vCPUs (AMD EPYC).", "HSE06+SOC single point with band energies (8 atoms, 3×3×3 k-mesh, bands at 1 k-point): 72 s on 16 vCPUs (AMD EPYC).", "Together these used 31 vCPU-minutes."]}}